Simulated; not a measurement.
{"formula": "Th7Os3", "space_group": "P6_3mc", "property": "pair of antisites", "of": {"defect": "Os and Th on each other's sites", "ends_as": "another defect, in which an exchanged atom lies far from the site that it was given", "charge": 0}, "method": {"name": "r²SCAN supercell, relaxed in a fixed cell", "program": "dft", "known_error": "It wasn't checked against measurement; in our tests larger cells changed it by up to 0.52 eV, and may change it by more where the two atoms aren't neighbours or leave their sites."}, "notes": ["Two nearby atoms of unlike elements, from among Os and Th, were exchanged in a supercell of 60 atoms that repeats every 10.0 Å, and all atoms were relaxed in the fixed cell.", "An element's sites are numbered in the order in which the structure lists them.", "The values leave out spin–orbit coupling."], "values": {"energy_to_exchange_two_nearby_atoms_eV": 4.06}, "structure": {"cell": {"a": 9.989, "c": 6.381}, "sites": [["Th", "2b", "1/3", "2/3", 0], ["Th", "6c", 0.126, 0.874, 0.2247], ["Th", "6c", 0.461, 0.539, 0.521], ["Os", "6c", 0.1867, 0.8133, 0.7653]], "relaxed_in": "r²SCAN", "starting_structure": "a calculated one from the Materials Project"}, "ground_state": {"method": "r²SCAN", "program": "dft", "energy_above_hull_meV_per_atom": 0, "magnetic_order": "none"}, "notes_on_the_results": {"notes": ["The cheapest pair that stays exchanged is Os–Th1 (5.28 Å), whose exchange takes 4.06 eV.", "The exchanged Th ends 1.5 Å from the site that it was given, so the energy is that of what the swap turns into, and not of a plain pair of antisites. The distances that shorten by 0.4 Å or more, to under 3.6 Å, are 1 Os–Th from 3.99 to 2.72 Å, 4 Os–Th from 3.56 to 2.87 Å, 2 Os–Th from 3.57 to 3.01 Å, 1 Th–Th from 3.99 to 3.57 Å, 2 Os–Th from 3.99 to 3.23 Å, 2 Os–Th from 3.86 to 3.27 Å and 2 more, which may include new bonds. In all, 1 Os and 3 Th move by 1.3 to 1.5 Å.", "A learned potential (PET-OMat) gave DFT its first guess, and found no other low minimum by pushing the atoms around this pair, leaving aside any in which it goes back. Os–Th1 (2.95 Å), Os–Th2 (3.11 Å), Os–Th2 (2.87 Å) and Os–Th3 (2.85 Å) don't count, since on relaxing one of the two atoms goes back to its own site. But the exchange of Os–Th1 (2.95 Å) then leaves another defect, with an atom of Os 4.0 Å from the nearest Os site. That takes only about 2.0 eV, on the relaxation's k-points and with no further check, so the crystal may disorder more easily than its swap suggests. Further pairs were relaxed only with that potential, which puts Os–Th3 (3.57 Å), Os–Th1 (5.50 Å) and Os–Th2 (3.61 Å) higher, though it can misrank them."]}, "run_times": {"this_property": ["The learned potential PET-OMat, relaxations of a supercell with an antisite pair, 2 runs (60 atoms, 4 defect positions): 40 to 49 s each on 16 vCPUs (AMD EPYC).", "r²SCAN relaxation in a fixed cell, 6 runs (60 atoms, 18 k-points): from 3.6 min (6 steps) to 11 min (17 steps) on 16 vCPUs (AMD EPYC), summing to 38 min.", "r²SCAN single point, 12 runs: from 34 s (20 atoms, 324 k-points) to 6.2 min (60 atoms, 18 k-points, spin-polarised) on 16 vCPUs (AMD EPYC), summing to 56 min.", "r²SCAN single point (20 atoms, 54 k-points): 45 s on 4 vCPUs (AMD EPYC).", "Together these used 26 vCPU-hours.", "Its runs, timed or not, include those on the perfect crystal."]}}